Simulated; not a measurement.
{"material": "an amorphous solid of 6.6% La₂O₃, 3.5% Nb₂O₅, 19.4% B₂O₃, 8.1% SiO₂, 62.4% MgO by moles", "nominal_atomic_percent": {"B": 12.8, "La": 4.37, "Mg": 20.53, "Nb": 2.29, "O": 57.34, "Si": 2.67}, "how_its_cells_were_made": "The learned potential PET-MAD-S 1.6 cooled 6 melts of about 102 atoms (starting temperature 2700 to 3300 K) at 74 to 91 K/ps, with its pressure corrected to DFT's, to 45% of their starting temperature, and then to 300 K in a few ps. VASP, in r²SCAN+rVV10 without spin, then relaxed each glass's atoms and volume at 0 K. Springs kept the hot anions from pairing. So fast a quench leaves more disorder than a real glass has, and the composition may really crystallise or unmix.", "cell": "Number 6 of 6. One cell's values scatter about the glass's.", "atoms_in_the_cell": {"B": 13, "La": 5, "Mg": 21, "Nb": 2, "O": 59, "Si": 3}, "structure": {"method": "A learned potential's quench, last relaxed in r²SCAN+rVV10 by our DFT code.", "cubic_cell_side_angstrom": 10.653, "positions_angstrom": {"B": [[3.9, 10.3, 5.11], [0.69, 10.26, 3.97], [2.88, 6.65, 9.47], [1.58, 9.13, 2.16], [1.34, 6.13, 6.23], [3.16, 2.92, 1.39], [9.06, 6.47, 4.96], [4.38, 3.56, 9.43], [1.4, 10.02, 8.89], [8.96, 5.19, 7.2], [4.51, 6.34, 4.67], [5.72, 9.93, 10.55], [7.66, 8.76, 6.68]], "La": [[0.9, 3.91, 9.12], [9.32, 1.33, 6.93], [2.9, 1.27, 7.45], [6.1, 6.19, 8.0], [5.35, 6.76, 1.13]], "Mg": [[10.63, 8.75, 6.54], [10.03, 2.02, 3.16], [8.26, 5.83, 10.35], [8.9, 9.36, 4.2], [3.24, 2.24, 4.11], [6.42, 1.39, 9.46], [3.27, 8.06, 7.08], [3.33, 9.33, 10.4], [5.88, 3.61, 0.69], [10.14, 0.31, 9.93], [2.64, 4.9, 3.07], [7.95, 0.14, 1.64], [1.18, 6.72, 0.69], [5.78, 10.33, 7.47], [0.42, 6.96, 3.72], [3.61, 4.63, 6.7], [1.72, 0.99, 1.3], [4.49, 0.06, 2.28], [5.59, 8.45, 4.87], [8.66, 4.96, 2.18], [7.8, 9.04, 9.14]], "Nb": [[0.92, 3.59, 5.6], [7.11, 1.99, 3.74]], "O": [[1.66, 6.35, 2.43], [1.24, 9.01, 3.51], [0.65, 8.64, 1.23], [8.36, 5.38, 8.43], [1.63, 6.05, 9.59], [9.64, 6.81, 0.8], [9.95, 4.29, 7.05], [9.57, 4.13, 0.46], [6.9, 7.32, 10.0], [1.74, 5.11, 7.05], [0.88, 2.34, 7.26], [5.08, 4.72, 9.77], [0.78, 5.59, 5.09], [8.45, 5.98, 6.13], [3.93, 4.03, 1.7], [4.22, 9.69, 6.34], [6.56, 8.52, 7.51], [2.88, 0.52, 5.06], [7.0, 5.21, 1.21], [6.99, 10.38, 10.65], [0.7, 0.59, 3.03], [5.23, 1.57, 7.13], [1.49, 0.13, 10.07], [1.54, 3.37, 3.74], [9.37, 9.25, 10.32], [3.67, 6.64, 8.37], [7.37, 9.07, 5.37], [4.7, 9.98, 4.05], [3.32, 3.53, 8.54], [2.04, 2.88, 0.59], [2.65, 9.78, 1.68], [7.43, 2.63, 10.58], [9.74, 2.15, 9.34], [4.71, 6.99, 5.91], [2.82, 3.02, 5.87], [5.07, 9.33, 0.95], [5.56, 4.17, 6.72], [1.5, 7.46, 6.43], [8.8, 9.03, 2.24], [8.38, 0.61, 3.72], [10.6, 10.22, 5.11], [0.33, 10.22, 8.07], [7.54, 0.42, 8.13], [4.81, 2.4, 10.04], [5.15, 6.94, 3.59], [10.13, 2.54, 5.04], [8.85, 8.81, 7.31], [4.99, 10.2, 9.4], [5.27, 2.47, 4.57], [6.22, 1.2, 2.29], [3.24, 7.36, 10.61], [9.1, 5.89, 3.76], [2.48, 9.28, 8.54], [3.4, 1.73, 2.13], [3.7, 5.27, 4.66], [8.24, 3.18, 2.96], [9.52, 1.41, 1.09], [9.72, 7.7, 5.0], [7.37, 2.34, 5.77]], "Si": [[5.81, 2.7, 6.13], [9.64, 8.41, 1.01], [9.01, 2.65, 0.08]]}}, "density": {"method": "The volume that VASP's r²SCAN+rVV10 gave after the learned potential's quench.", "known_error": "It was 4% from the measured density (root mean square) in 45 oxide glasses and dense films.", "g_per_cm3": 3.52}, "thermal_conductivity": {"method": "Calculated by the harmonic theory of Allen and Feldman, in r²SCAN+rVV10 without spin, by our plane-wave PAW DFT code. That relaxed the cell's atoms again at its volume, to 0.003 eV/Å, and found its force constants by perturbation theory, at 500 eV and Γ. They were interpolated to 4×4×4 wavevectors, with the long-ranged forces of the Born charges. A mode's diffusivity sums its couplings to the others by the heat flux, and we gave that sum's delta function a Gaussian's standard deviation of 1.3 meV, which is four spacings of the lower half of the modes. The modes have Bose–Einstein statistics, and the structure is frozen at every temperature. Anharmonicity, the long free paths of sound waves, any electrons' heat and a film's interfaces are left out.", "known_error": "It usually reads low, and it failed its check on films. For about 55 bulk oxide glasses at room temperature, it gave a median 0.8 of the measured value, and 0.65 to 1.1 for eight in ten. About a quarter of those were measured as diffusivities, which we multiplied by our own heat capacities. For 19 oxide and nitride films the median was 0.8 too, but that range was 0.5 to 1.6, and it predicted the changes between one laboratory's films no better than assuming none. In–Zn and In–Ga–Zn oxides read 0.45 to 0.75, and no oxide of Hf or Zr could be checked. Other temperatures are nearly unchecked, and the cold values can be much lower still, as Si₃N₄'s was at 100 K.", "cautions": ["Some of these results are doubtful; see the notes after them."], "at_300_k_w_per_m_k": 0.848, "along_x_y_and_z_at_300_k_w_per_m_k": [0.814, 0.798, 0.931], "by_temperature_w_per_m_k": {"100 K": 0.43, "150 K": 0.603, "200 K": 0.718, "250 K": 0.795, "300 K": 0.848, "400 K": 0.914, "500 K": 0.952, "600 K": 0.976}, "notes_on_the_results": {"cautions": ["In this cell, some interpolated modes away from Γ are imaginary, and are left out."]}}, "dielectric_response": {"method": "Perturbation theory in r²SCAN+rVV10 by our DFT code, on a shifted 2×2×2 mesh, with the ions' part from the harmonic modes at Γ. One soft mode can dominate that part in a cell.", "known_error": "These weren't themselves checked against measurements. In 356 oxide cells both constants were a median 2% above those of a method in VASP, whose static constant erred by about 25% against measured oxides. That one was 1.6 to 1.8 times too high for five of nine films with much La or Zr, and only 0.4 to 0.6 of the four highest measured constants, those of Nb₂O₅, SrTa₂O₆, LaLuO₃ and a bismuth borate.", "electronic_dielectric_constant": 2.97, "static_dielectric_constant": 10.5, "mean_born_charges_e": {"B": 2.09, "La": 3.93, "Mg": 2.06, "Nb": 4.58, "O": -1.83, "Si": 3.04}}, "run_times": ["r²SCAN+rVV10 relaxation, perturbation theory with a field and Allen–Feldman sums in our DFT code (103 atoms): 597 s on 16 vCPUs (AMD EPYC)."]}